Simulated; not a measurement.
{"formula": "CaAl4S7", "space_group": "Pmn2_1", "property": "point defect", "of": {"defect": "Al vacancy", "site": ["Al", "4b", 0.2493, 0.8352, 0.7341]}, "method": {"name": "HSE06 supercell at one k-point, with the atoms held where r²SCAN left them after a search in PBEsol, and corrected for its size", "program": "VASP 6.6.1, with our DFT code for the band gap and the permittivities, and pydefect 0.10.1 for the correction"}, "notes": ["At a charge of −1 or above, the vacancy's holes can bond the anions around it in many ways. So further starting structures brought those anions together, or moved one towards the empty site. The most promising new structures, if any, were also relaxed in r²SCAN, and count where it finds them clearly lower. A still lower one isn't ruled out.", "The remaining notes are on the crystal's structure and ground state.", "The gap in r²SCAN is typically 20 to 30% too narrow, by our tests."], "caution": "Some of these results are doubtful; see the notes after them.", "values": {"host_band_gap_eV": 4.52, "stable_charges": [3, 2, 1, -1, -3], "transition_levels": [{"charges": "+3/+2", "above_valence_band_eV": 0.34, "below_conduction_band_eV": 4.18}, {"charges": "+2/+1", "above_valence_band_eV": 0.6, "below_conduction_band_eV": 3.92}, {"charges": "+1/-1", "above_valence_band_eV": 1.86, "below_conduction_band_eV": 2.66}, {"charges": "-1/-3", "above_valence_band_eV": 2.68, "below_conduction_band_eV": 1.84}]}, "structure": {"cell": {"a": 15.119, "b": 6.263, "c": 6.065}, "sites": [["Ca", "2a", 0, 0.0793, 0], ["Al", "4b", 0.1203, 0.6522, 0.2228], ["Al", "4b", 0.2493, 0.8352, 0.7341], ["S", "2a", 0, 0.812, 0.3603], ["S", "4b", 0.1184, 0.7286, 0.8612], ["S", "4b", 0.1191, 0.3064, 0.3114], ["S", "4b", 0.2448, 0.8176, 0.3543]], "relaxed_in": "r²SCAN", "starting_structure": "a guess, made by putting other elements into another crystal's structure, and relaxing or resizing it with learned potentials"}, "ground_state": {"method": "r²SCAN", "program": "our DFT code", "energy_above_hull_meV_per_atom": 53, "magnetic_order": "none"}, "notes_on_the_results": {"notes": ["Charges from +3 to −3 were calculated, in a supercell of 96 atoms whose images lie 12.5 Å apart. There, at one mean-value k-point, away from Γ, VASP relaxed 46 defect structures with PBEsol, and then, with r²SCAN, the best at each charge that the defect held. A relaxation stops, often at its first step in the second functional, once it is predicted to gain under 4 meV more in the first or 8 meV in the second, and that gain is counted. One that runs out of steps may have up to 50 meV left. The size correction (after Kumagai and Oba) uses a static permittivity of 6.9 to 8.2 by axis. Of two sites it is on the one that is lowest at a charge of −3, by 0.21 eV in PBEsol. Its other charges were started only there, and on another site its levels may differ.", "VASP then ran HSE06 on seven of the defect's structures and on the perfect cell, with the atoms held. Those are the states that were stable in r²SCAN or might become so, and the hybrid hasn't tested any other charge. The valence-band top is the perfect cell's highest level, moved by r²SCAN's step from its k-point to the true top, and the gap of 4.5 eV is HSE06's by our DFT code.", "As the Fermi level rises through the gap, the defect's charge goes from +3 to +2, then +1, then −1, then −3. (+3/+2) lies 0.34 eV above the valence-band top and 4.18 eV below the conduction-band bottom. (+2/+1) lies 0.60 eV above the valence-band top and 3.92 eV below the conduction-band bottom. (+1/−1) lies 1.86 eV above the valence-band top and 2.66 eV below the conduction-band bottom. It takes more than one electron at once (negative U), and there the charge 0 lies 0.49 eV higher. (−1/−3) lies 2.68 eV above the valence-band top and 1.84 eV below the conduction-band bottom. It takes more than one electron at once (negative U), and there the charge −2 lies 0.35 eV higher.", "Counting from the valence-band top, the study from r²SCAN's energies, in the same gap, has (+3/+2) at 0.29 eV; (+2/+1) at 0.75 eV; (+1/−1) at 1.82 eV; (−1/−3) at 2.61 eV.", "At a charge of −3, one S atom nearby moves 1.0 Å away from the site, and then has 1 Al at 2.16 Å and 2 Ca at 2.77 to 3.02 Å, while one other S atom moves 0.5 Å away from the site. At a charge of −1, one S atom nearby moves 1.2 Å, and then has 1 S at 2.09 Å and 1 Al at 2.27 Å, while 2 other S atoms move 0.6 to 0.9 Å. At a charge of +1, one S atom nearby moves 2.4 Å, into the empty site, and then has 2 S at 2.05 to 2.09 Å. At a charge of +2, with one unpaired electron and 82% of the atoms' spin on two S, one S atom nearby moves 2.4 Å, into the empty site, and then has 2 S at 2.03 to 2.10 Å. At a charge of +3, one S atom nearby moves 2.5 Å, into the empty site, and then has 3 S at 2.02 to 2.20 Å.", "At a charge of +3 it has in effect become S on Al's site beside a vacancy of S. No barrier to that change was calculated, so a plain vacancy may persist, with other levels. Only the nearest neighbours are listed, so longer bonds may be left out.", "In the study in r²SCAN, the last hole at a charge of +3 is bound hardly more deeply, if at all, than one that traps itself in the perfect crystal, which gains 0.45 eV with its self-interaction avoided. So it may belong or pass to the host, and that charge may not be stable. HSE06 often makes so wide a gap too narrow, by a few tenths of an eV or, in the widest, by over 2 eV, so levels may lie further from one edge or both than is given, and one just inside the true gap may be missed."], "on_the_method": {"known_error": "This sort of defect wasn't checked systematically, but donors' levels deeper than 0.1 eV were 0.3 eV from measured ones on average, and anion vacancies' 0.5 eV."}}, "run_times": {"this_property": ["Our DFT code, r²SCAN single point (24 atoms, 18 k-points): 22 s on 4 vCPUs (AMD EPYC).", "Our DFT code, HSE06 single point with band energies (24 atoms, 12 k-points, bands at 5 k-points): 2.7 min on 16 vCPUs (AMD EPYC).", "Our DFT code, r²SCAN single point with band energies (24 atoms, 36 k-points, bands at 4 k-points): 35 s on 4 vCPUs (AMD EPYC).", "Our DFT code, r²SCAN DFPT Γ-point phonons, permittivity and Born charges with their ground state (24 atoms, 18 k-points, further k-points of its own for the field's response): 76 s on 16 vCPUs (AMD EPYC).", "pydefect, finite-size charge corrections, 56 runs: 2 to 4 s each on 4 vCPUs, summing to 2.3 min.", "Its runs, timed or not, include those on the perfect crystal, and the semilocal search for the defect's structures."]}}